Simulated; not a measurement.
{"material": "amorphous Si₈₇N₁₃ at 2.433 g/cm³", "family": "covalent amorphous films", "design": {"base": "Si", "second": "N", "second_percent": 13, "third": null, "third_percent": 0, "fourth": null, "fourth_percent": 0, "packing": 100}, "nominal_atomic_percent": {"N": 13.0, "Si": 87.0}, "method": "One cell of this glass, which learned potentials quenched from the melt and DFT then relaxed. One cell's values scatter about the glass's. Springs hindered gas molecules from forming while it was hot, and where there is Si they also hinder any O from bonding to C or H. The density is an input. So fast a quench leaves far more dangling bonds than a real film has, and the composition may really crystallise or unmix. VASP then calculated the cells in r²SCAN+rVV10 at one k-point, without spin. A cell counts as relaxed if no force is over 0.15 eV/Å. A learned potential proposes how the ions follow a strain or a field, and directions in which it slides are pinned. That can leave one cell's modulus a fifth too high. The moduli are Voigt's averages, an upper bound. Neighbours are counted within 0.4 Å of the sum of their covalent radii but not across four-membered rings, and their means are over the atoms other than hydrogen. The mean bond length averages each kind of bond's median, and leaves out bonds to hydrogen. The formation energy is from the elements' crystals and molecules, whose runs had their own cutoff and k-meshes, with no correction. The electrons' responses are plain r²SCAN's. The spectrum is of independent electrons on a finer mesh, with the empty bands raised by HSE06's shift. The index is at 633 nm, from ε∞ in a finite field, with that spectrum's dispersion. A defect's absorption can pull a cell's index below √ε∞.", "check_against_measurements": {"summary": "Against measurements on deposited films, at their measured densities, this method's mean error, and its root-mean-square error in a change, were: Young's modulus 15% high and 31% (9 cases, and 4 with no value); index 31% high and 76% (10 cases, and 7 with no value); dielectric constant κ 4% low and 23% (13 cases, and 1 with no value). Over amorphous materials of all sorts, they were 1% high and 2% for 50 bond lengths, and 1% high and 13% for 53 coordination numbers. The index did no better than predicting no change. No formation energy or thermal conductivity was compared.", "properties": {"Young's modulus": {"bar": "missed, with an error in a change of 31%, against a bar of 22% and 143% for predicting no change", "least_change_taken_as_resolved": "37%"}, "dielectric constant κ": {"bar": "missed, with an error in a change of 23%, against a bar of 15% and 40% for predicting no change", "least_change_taken_as_resolved": "27%"}, "mean bond length": {"bar": "missed, with an error in a change of 2.7% among films, against a bar of 2% and 22% for predicting no change", "least_change_taken_as_resolved": "4%"}, "mean coordination number": {"bar": "missed, with an error in a change of 13% (15% among films), against a bar of 10% and 69% for predicting no change", "least_change_taken_as_resolved": "17%"}}, "failed": {"refractive index": "an error in a change of 76%, against a bar of 3.5% and 18% for predicting no change"}}, "atoms_in_the_cell": {"N": 14, "Si": 89}, "density_g_per_cm3": 2.433, "youngs_modulus_gpa": 140.199, "mean_coordination": 3.883, "mean_bond_length_angstrom": 2.228, "formation_energy_ev_per_atom": -0.009, "pressure_gpa": 0.732, "bulk_modulus_gpa": 91.172, "shear_modulus_gpa": 56.363, "failures": [], "structure_from_the_learned_potential": {"cubic_cell_side_angstrom": 12.253, "positions_angstrom": {"N": [[8.523, 11.481, 6.194], [4.971, 7.032, 1.866], [11.471, 11.872, 6.218], [3.272, 8.452, 10.313], [4.663, 9.439, 0.158], [10.009, 1.261, 4.647], [7.169, 8.47, 0.619], [6.705, 11.801, 8.408], [5.405, 10.419, 9.945], [7.91, 1.945, 7.525], [6.037, 7.821, 10.388], [5.579, 9.603, 2.702], [11.998, 11.904, 3.539], [12.167, 5.345, 5.973]], "Si": [[3.708, 4.563, 11.771], [6.15, 0.67, 12.001], [6.096, 4.895, 8.469], [3.411, 12.251, 8.122], [11.708, 3.891, 3.049], [9.402, 4.006, 10.236], [1.541, 11.549, 9.269], [0.97, 7.489, 3.758], [7.092, 10.152, 3.319], [7.595, 9.828, 5.693], [9.468, 8.678, 10.363], [7.418, 3.506, 6.879], [3.973, 12.061, 4.375], [2.339, 5.326, 10.046], [0.617, 9.745, 8.171], [9.112, 12.049, 4.495], [2.794, 6.5, 4.837], [8.098, 6.801, 2.954], [9.471, 7.497, 8.369], [1.443, 5.853, 6.557], [3.951, 0.779, 0.573], [0.534, 1.988, 11.346], [1.381, 7.608, 8.007], [10.836, 9.035, 7.172], [9.677, 2.694, 3.681], [8.807, 7.952, 6.24], [7.588, 1.376, 1.371], [11.118, 4.304, 6.898], [11.711, 8.017, 10.995], [12.038, 9.049, 5.035], [0.418, 2.695, 7.586], [2.435, 0.126, 6.019], [5.705, 7.215, 8.728], [2.868, 1.047, 2.664], [5.882, 4.418, 10.792], [10.273, 11.536, 0.341], [5.813, 6.651, 3.429], [10.908, 5.053, 1.197], [8.56, 5.081, 1.473], [7.512, 3.325, 2.583], [1.769, 10.907, 11.429], [11.697, 5.818, 4.369], [5.495, 3.092, 5.655], [1.71, 7.701, 1.299], [1.797, 8.642, 11.283], [5.781, 8.868, 6.981], [10.513, 9.508, 1.581], [0.255, 6.341, 9.69], [5.571, 8.585, 1.314], [5.89, 0.852, 5.152], [3.355, 7.204, 9.096], [4.207, 1.907, 9.264], [3.279, 4.755, 3.31], [4.625, 7.951, 5.104], [12.245, 1.074, 9.257], [9.413, 6.317, 4.753], [7.21, 0.186, 3.327], [3.524, 6.104, 1.428], [10.838, 3.207, 11.963], [6.298, 2.196, 10.33], [2.252, 9.791, 2.343], [7.866, 5.328, 11.532], [4.831, 9.04, 10.767], [1.192, 2.023, 5.482], [6.799, 11.452, 10.189], [1.705, 3.03, 3.405], [11.644, 7.408, 0.956], [10.55, 5.451, 8.808], [10.113, 11.284, 7.139], [11.636, 0.723, 4.874], [7.516, 7.677, 11.341], [4.311, 3.598, 7.622], [0.683, 10.849, 6.173], [8.414, 2.053, 9.215], [10.855, 10.54, 3.656], [5.567, 4.317, 3.696], [1.03, 11.82, 2.401], [2.934, 2.336, 11.336], [8.359, 8.815, 1.894], [9.221, 4.156, 5.572], [3.541, 10.703, 0.607], [0.239, 12.196, 0.235], [9.126, 10.962, 10.624], [2.142, 4.203, 8.031], [9.886, 1.515, 1.221], [10.016, 0.258, 9.149], [7.299, 0.393, 7.027], [4.154, 9.799, 3.71], [5.238, 10.812, 8.259]]}}, "structure_relaxed_by_dft": {"cubic_cell_side_angstrom": 12.253, "positions_angstrom": {"N": [[8.503, 11.517, 6.173], [4.991, 7.006, 1.843], [11.366, 11.832, 6.23], [3.291, 8.523, 10.23], [4.714, 9.43, 0.141], [10.01, 1.289, 4.652], [7.218, 8.446, 0.587], [6.722, 11.788, 8.379], [5.394, 10.448, 9.916], [7.85, 1.972, 7.518], [6.066, 7.853, 10.346], [5.634, 9.557, 2.702], [12.013, 11.852, 3.589], [12.147, 5.289, 5.969]], "Si": [[3.699, 4.54, 11.738], [6.199, 0.684, 12.02], [6.021, 4.921, 8.448], [3.401, 12.194, 8.064], [11.663, 3.846, 3.061], [9.402, 4.028, 10.242], [1.569, 11.52, 9.296], [0.819, 7.516, 3.753], [7.145, 10.173, 3.296], [7.801, 9.744, 5.659], [9.595, 8.659, 10.291], [7.347, 3.547, 6.889], [3.929, 11.989, 4.377], [2.389, 5.37, 10.01], [0.562, 9.708, 8.255], [9.077, 12.095, 4.469], [2.725, 6.517, 4.802], [8.1, 6.828, 3.014], [9.034, 7.308, 8.312], [1.418, 5.844, 6.538], [4.003, 0.771, 0.597], [0.555, 1.983, 11.368], [1.34, 7.573, 7.996], [10.515, 9.357, 8.124], [9.643, 2.803, 3.831], [9.666, 8.282, 6.134], [7.684, 1.379, 1.345], [11.099, 4.307, 6.96], [11.775, 8.007, 11.056], [11.806, 8.964, 5.017], [0.391, 2.671, 7.61], [2.335, 12.22, 5.995], [5.784, 7.253, 8.671], [2.854, 1.001, 2.665], [5.874, 4.436, 10.765], [10.304, 11.466, 0.275], [5.801, 6.631, 3.432], [10.936, 5.023, 1.188], [8.594, 5.133, 1.497], [7.554, 3.322, 2.563], [1.872, 10.971, 11.465], [11.681, 5.769, 4.357], [5.45, 3.111, 5.626], [1.835, 7.747, 1.075], [1.818, 8.734, 11.209], [5.881, 8.864, 6.896], [10.559, 9.478, 1.564], [0.248, 6.326, 9.718], [5.613, 8.558, 1.291], [5.814, 0.854, 5.139], [3.378, 7.251, 9.029], [4.197, 1.874, 9.215], [3.229, 4.752, 3.269], [4.606, 7.915, 5.093], [0.016, 1.058, 9.282], [9.453, 6.346, 4.796], [7.169, 0.228, 3.309], [3.537, 6.085, 1.373], [10.828, 3.158, 11.938], [6.27, 2.195, 10.332], [2.271, 9.724, 2.307], [7.869, 5.341, 11.536], [4.84, 9.064, 10.737], [1.184, 1.956, 5.523], [6.794, 11.465, 10.17], [1.668, 2.978, 3.436], [11.77, 7.374, 1.052], [10.524, 5.506, 8.83], [10.01, 11.464, 7.225], [11.62, 0.692, 4.896], [7.534, 7.679, 11.293], [4.258, 3.601, 7.592], [0.506, 10.714, 6.204], [8.366, 2.118, 9.214], [10.777, 10.56, 3.626], [5.541, 4.294, 3.643], [1.015, 11.746, 2.4], [2.957, 2.285, 11.316], [8.396, 8.8, 1.874], [9.181, 4.221, 5.675], [3.631, 10.727, 0.646], [0.255, 12.179, 0.24], [9.124, 10.971, 10.587], [2.104, 4.2, 8.028], [9.987, 1.403, 1.196], [9.989, 0.403, 9.224], [7.254, 0.417, 7.004], [4.168, 9.745, 3.674], [5.264, 10.783, 8.21]]}}, "run_times": ["melt and quenches on learned NEPs in LAMMPS, and an anneal on PET-MAD-S 1.6, 6 runs (97 to 104 atoms): 3,717 to 4,444 s each on 4 vCPUs (AMD EPYC).", "r²SCAN+rVV10 relaxation in VASP, 6 runs (97 to 104 atoms): 528 to 1,366 s each on 16 vCPUs (AMD EPYC).", "r²SCAN response to a field in VASP, 2 runs (97 to 104 atoms): 1,667 to 1,901 s each on 16 vCPUs (AMD EPYC).", "r²SCAN+rVV10 force constants in VASP, 2 runs (97 to 104 atoms): 730 to 863 s each on 16 vCPUs (AMD EPYC, Intel Xeon).", "r²SCAN+rVV10 elastic constants in VASP, 6 runs (97 to 104 atoms): 841 to 2,030 s each on 16 vCPUs (AMD EPYC, Intel Xeon).", "HSE06 levels in VASP, 4 runs (97 to 104 atoms): 113 to 334 s each on 16 vCPUs (AMD EPYC).", "r²SCAN optical spectrum in VASP, 4 runs (97 to 104 atoms): 424 to 706 s each on 16 vCPUs (AMD EPYC, Intel Xeon).", "r²SCAN response to a field in VASP, with no result, 2 runs: 99 to 105 s each on 16 vCPUs (AMD EPYC)."]}